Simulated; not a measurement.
{"formula": "Mn3Pd5", "space_group": "Cmmm", "property": "orbital make-up of the electronic states", "method": {"name": "r²SCAN, with Löwdin's projections of the states", "program": "our DFT code", "known_error": "In our tests on 61 crystals, our DFT code and VASP agreed within 0.05 eV on a centre and 1 point on a share nine times in ten, but another choice of orbitals often changes a share by 10 to 60% of itself, and typically moves a centre by 0.1 eV, or by 0.3 for an early metal's d and 0.7 for a metal's p."}, "notes": ["Our DFT code projects the states on free atoms' orbitals, made orthogonal by Löwdin's method, and our own script averages over energy, so counts and shares are approximate.", "A shell's centre is the mean energy of the middle 80% of its filled states, over all its element's atoms, and its marks are the means around their 10% and 90% points. Its count includes its share of the bonds, so a formally empty shell has one too.", "Energies are from the Fermi level, and states are counted down to −12 eV. A shell may have gaps between its marks, so its centre is a mean and needn't be a level. Weight in a distant band can pull a mark far out, and the centre too.", "Densities of states are of both spins, and are converged to about 5%, except beside narrow peaks and in dips. Those at the Fermi level are averaged over about 0.1 eV, so beside a steep edge they take in its tail.", "The remaining notes are on the crystal's structure and ground state.", "r²SCAN can give a metal moments that are too large, or that the real one lacks, and can choose the wrong order.", "r²SCAN's large moments on Mn made several metals' volumes over 5% too large in our tests."], "caution": "Some of these results are doubtful; see the notes after them.", "values": {"filled_shells": {"Mn 3d": {"electrons_per_atom": 5.4, "centre_eV": -3.13, "lower_mark_eV": -4.7, "upper_mark_eV": -1.2}, "Pd 4d": {"electrons_per_atom": 9.4, "centre_eV": -2.8, "lower_mark_eV": -4.7, "upper_mark_eV": -0.9}}, "states_at_the_fermi_level_per_eV_per_atom": 0.29, "mean_states_per_eV_per_atom_in_ranges_from_the_fermi_level": {"−1.5 to 0 eV": 1.09, "−0.3 to 0 eV": 0.5, "0 to 0.3 eV": 0.25, "0 to 1.5 eV": 0.23}, "shares_at_the_fermi_level_percent": {"Pd 4d": 36, "Mn 3d": 19, "the rest": 44}, "states_at_the_fermi_level_per_eV_per_atom_of_its_element": {"Mn 3d": 0.15, "Pd 4d": 0.17}}, "structure": {"cell": {"a": 7.435, "b": 7.968, "c": 4.006}, "sites": [["Mn", "2a", 0, 0, 0], ["Mn", "4j", 0, 0.2668, 0.5], ["Pd", "2b", 0.5, 0, 0], ["Pd", "4e", 0.25, 0.25, 0], ["Pd", "4h", 0.2322, 0, 0.5]], "relaxed_in": "r²SCAN", "starting_structure": "a calculated one from the Materials Project"}, "ground_state": {"method": "r²SCAN", "program": "our DFT code", "energy_above_hull_meV_per_atom": 2, "magnetic_order": "ferrimagnetic"}, "notes_on_the_results": {"notes": ["Within 1.5 eV of the Fermi level the density of states, per eV and atom and averaged over about 0.1 eV, is highest (1.53) at the lower end of that range. Within 1.5 eV of the Fermi level it is lowest (0.15) at +1.00 eV.", "The rest of the states lies in shells that aren't named, such as most elements' outer s, or in no orbital, as between the atoms. At the Fermi level it is so large that the named shells are a poor description. Most metals' empty p shells aren't projected on, so their neighbours' counts and shares take in part of that weight."]}, "run_times": {"this_property": ["Our DFT code, r²SCAN single point with density of states (8 atoms, 441 k-points, 2,304-point k-mesh for the density of states, spin-polarised): 53 s on 16 vCPUs (Intel Xeon)."]}}